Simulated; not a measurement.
{"what": "the Si 2p and O 1s XPS lines at a defect", "defect": "a vacancy of O", "place": "3.9 Å from the electrode's outer plane at interface 1, in the amorphous SiO₂", "stack": "amorphous SiO₂ between TaN(001) electrodes with 4.0 more O per nm²", "model": "The clean cell has 281 atoms and an area of 126 Å², with sides of 11.2 and 11.2 Å. It repeats the electrode and the oxide with no vacuum, so it's a shorted capacitor with two interfaces, whose outer planes of metal are 19.9 Å apart. The electrode is 5 atomic planes of stoichiometric rock-salt TaN(001). It has r²SCAN's lattice. The oxide has 5 O atoms beyond its formula for each interface. The learned potential PET-MAD melted the oxide and cooled it over 19 ps to its bulk's density, with springs that kept the electrode whole, the silica fully bonded and the layers from mixing. r²SCAN took the lowest of 3 such stacks, tried 28 local disturbances on it (none of the last round lowered it by over 0.06 eV), and relaxed its atoms and period. It is one model, and a real interface has many structures. A barrier comes from a straight line through the oxide's inner potentials, extended towards the metal, though in a glass they can bend. ", "method": "XPS binding energies by ΔSCF in VASP 6.6.1, with plane waves to 420 eV and PAW potentials, in the meta-GGA r²SCAN, the meta-GGA LAK and the GGA PBEsol, each self-consistent. A binding energy is the total energy with one core electron taken from one atom, less the ground state's, with the atoms held. The valence electrons relax about the hole. The hole is spherical and has no spin, and the other core electrons are frozen, so there are no multiplets, spin–orbit splittings, satellites or widths. The structures were relaxed beforehand in our DFT code's r²SCAN. The runs have the one k-point (¼, ¼, 0), 0.2 eV of Gaussian smearing and no spin. The electron goes to the Fermi level, so the cell stays neutral. The hole's periodic images are removed by this study's own model of a Gaussian charge between grounded plates, with the oxide's calculated optical permittivity. The metal's electrons screen the hole, partly on its own atom, whose gain is counted in the bands within about 1 eV of the Fermi level. Holes are made only in the metal and within about 5.5 Å of it, since in so small a cell a further one and its images can pull the oxide's conduction band down to the Fermi level. The defect has the lowest form that a search found near its site, from starts that were built by rule or proposed by learned potentials. It's named as it was built, and its bonds show what it became. Only a few of the added and near atoms have a hole. Most near ones were picked for a bond to an added atom or for the largest change of their potential in our DFT code, so they aren't typical. The Fermi level sets its charge. Its own images are removed by that model too, with the static permittivity and a charge that is fitted to the far atoms' levels. The PAW files are N, O, Si_GW and Ta_sv_GW. Where mixing didn't settle, a run went on by direct minimisation, and any error from FEXCP is that first try's.", "known_errors": "Against measurements, this study's HSE06 values (r²SCAN's at metals) were off on average by 0.32 eV (28.4%) in 55 shifts of atoms at interfaces or defects (with the right sign in 50 of the 51 of 0.3 eV or more), 0.33 eV (12.1%) in 16 shifts between layers (with the right sign in 16 of the 16 of 0.3 eV or more) and 0.42 eV (42% of a typical shift of 1 eV) in 38 lines counted from another element's or from a metal's Fermi level. Our marks are 25% with nine right signs in ten for each of the first two groups, and 0.5 eV for the third. By those, the first misses. Without GeO₂'s values, whose miss led us to change Ge's PAW file, the first group was 0.29 eV (26.6%) off, and the first misses. 49 more measured values have no calculated one. A measured peak's assignment to a bonding is itself often inferred, and some were measured on another shell, as Ga's and Ge's 3d. Of the shifts in the first two groups, Si's 36 were 0.20 eV (10.8%) off; O's 12 were 0.50 eV (32.1%) off. As a test of the frozen core, HSE06's shifts between gas molecules were set against all-electron ΔSCF in PySCF: Si 2p was, on average over 5 shifts, 0.26 eV (12%) too large; O 1s was, on average over 15 shifts, 0.02 eV (1%) off. The oxide's binding energies include this model's interface dipole, and are probably too high: against 18 measurements, such stacks' barriers for electrons in our DFT code's HSE06 were 0.8 eV off on average (25%) with oxidised interfaces and 1.3 eV (42%) with stoichiometric ones, mostly too low. In r²SCAN, in two stacks on Ru, a 4 × 4 mesh of k-points lowered the metal's line by 0.12 to 0.13 eV, which can be most of a metal atom's shift, and six of the oxide's by up to 0.06 eV (6% of a shift of 1 eV). In four stacks, twice the area moved eight of the oxide's lines by −0.07 to +0.12 eV. It raised most those whose hole draws part of an electron into the oxide, as happens where the barrier is low. ", "conventions": "A shift is positive where the binding energy is higher, and counts from a layer's mean line in the clean stack: Si 2p and O 1s from that of the amorphous SiO₂. A mean line is that of the layer's regular inner atoms, with their mean initial state and the mean screening of up to three of them. In the oxide they are those 3 to 5.5 Å from the metal, which screens them more than it would a thick film, and so unevenly that this zero is uncertain by a few tenths of an eV. A shift's initial-state part is that of the core's Kohn–Sham level in the ground state, and its final-state part is the rest, which comes from how the hole is screened. Each binding energy is calculated as a difference from the same line in a gas, and put on an absolute scale by the measured Si 2p at 107.3 eV in SiH₄ (as given in Ozaki, arXiv:1607.05544, 2016) and O 1s at 539.9 eV in H₂O (as given in Huang, J. Chem. Theory Comput., 20, 7990, 2024). A shift uses no measured value. Bader charges are our DFT code's, in r²SCAN, without the hole. Atoms keep their numbers in the clean stack. A depth counts from the plane that divides two layers, which an interface's own atoms can lie on either side of. Added atoms follow the last. A change is an atom's binding energy with the defect, less its own in the clean stack. Places in Å count from the defect's centre, with z across the layers.", "mean_lines_of_the_clean_stack": [{"line": "Si 2p", "layer": "amorphous SiO₂", "inner_atoms": 20, "of_which_a_hole_counts_in_the_mean": 3, "shift_eV": "the zero", "standard_deviation_of_their_initial_state_shifts_in_PBEsol_eV": 0.21, "part of the line that is screening by the other layers, in the continuum model, eV": -0.44}, {"line": "O 1s", "layer": "amorphous SiO₂", "inner_atoms": 32, "of_which_a_hole_counts_in_the_mean": 3, "shift_eV": "the zero", "standard_deviation_of_their_initial_state_shifts_in_PBEsol_eV": 0.16, "part of the line that is screening by the other layers, in the continuum model, eV": -0.48}], "the_same_atoms_in_the_clean_stack": [{"atom": "Si188", "place": "5.4 Å into the amorphous SiO₂ from the electrode's outer plane at interface 1", "bonds_angstrom": {"O259": 1.589, "O154": 1.629, "O178": 1.671, "O201": 1.673}, "bader_charge": 3.32, "Si 2p shift, eV": {"r²SCAN": -0.2}, "parts_of_PBEsol's_shift_eV": {"initial_state": -0.25, "final_state": 0.01}, "Si 2p binding energy from the Fermi level, eV": {"PBEsol": 103.09}, "its_gain_of_electrons_with_the_hole_in_r²SCAN": 0.02}, {"atom": "Si238", "place": "2.8 Å into the amorphous SiO₂ from the electrode's outer plane at interface 1", "bonds_angstrom": {"O259": 1.621, "O273": 1.622, "O248": 1.624, "O199": 1.625}, "bader_charge": 3.35, "Si 2p shift, eV": {"PBEsol": -0.6}, "parts_of_PBEsol's_shift_eV": {"initial_state": -0.02, "final_state": -0.58}, "Si 2p binding energy from the Fermi level, eV": {"r²SCAN": 102.92, "LAK": 103.14, "PBEsol": 102.73}, "its_gain_of_electrons_with_the_hole_in_r²SCAN": 0.0}, {"atom": "O273", "place": "1.9 Å into the amorphous SiO₂ from the electrode's outer plane at interface 1", "bonds_angstrom": {"Si238": 1.622, "Ta130": 1.909}, "bond_angles_degrees": [133], "parts_of_PBEsol's_shift_eV": {"initial_state": -0.03, "final_state": -1.43}, "O 1s binding energy from the Fermi level, eV": {"r²SCAN": 530.98, "LAK": 531.08, "PBEsol": 531.07}, "its_gain_of_electrons_with_the_hole_in_r²SCAN": 0.0}], "with_the_defect": [{"place": "3.9 Å into the amorphous SiO₂ from the electrode's outer plane at interface 1", "new_bonds_angstrom": {"Si188–Si238": 2.41}, "atoms_with_a_hole": [{"atom": "Si188", "which": "1.2 Å from the defect's centre", "place": "5.1 Å into the amorphous SiO₂ from the electrode's outer plane at interface 1", "bonds_angstrom": {"O154": 1.646, "O178": 1.689, "O201": 1.697, "Si238": 2.406}, "bader_charge": 2.37, "parts_of_PBEsol's_shift_eV": {"initial_state": -0.4, "final_state": -0.66}, "Si 2p binding energy from the Fermi level, eV": {"r²SCAN": 102.42, "LAK": 102.59, "PBEsol": 102.27}, "its_gain_of_electrons_with_the_hole_in_r²SCAN": 0.1, "change_eV": {"r²SCAN": -0.91, "LAK": -0.94, "PBEsol": -0.82}, "parts_of_PBEsol's_change_eV": {"initial_state": -0.15, "final_state": -0.67}}, {"atom": "Si238", "which": "1.5 Å from the defect's centre", "place": "3.0 Å into the amorphous SiO₂ from the electrode's outer plane at interface 1", "bonds_angstrom": {"O248": 1.63, "O273": 1.64, "O199": 1.647, "Si188": 2.406}, "bader_charge": 2.62, "parts_of_PBEsol's_shift_eV": {"initial_state": 0.01, "final_state": -0.96}, "Si 2p binding energy from the Fermi level, eV": {"r²SCAN": 102.51, "LAK": 102.7, "PBEsol": 102.38}, "its_gain_of_electrons_with_the_hole_in_r²SCAN": 0.0, "change_eV": {"r²SCAN": -0.41, "LAK": -0.44, "PBEsol": -0.35}, "parts_of_PBEsol's_change_eV": {"initial_state": 0.03, "final_state": -0.38}}, {"atom": "O273", "which": "2.5 Å from the defect's centre", "place": "2.0 Å into the amorphous SiO₂ from the electrode's outer plane at interface 1", "bonds_angstrom": {"Si238": 1.64, "Ta130": 1.909}, "bond_angles_degrees": [134], "bader_charge": -1.41, "parts_of_PBEsol's_shift_eV": {"initial_state": 0.23, "final_state": -1.56}, "O 1s binding energy from the Fermi level, eV": {"r²SCAN": 531.12, "LAK": 531.21, "PBEsol": 531.2}, "its_gain_of_electrons_with_the_hole_in_r²SCAN": 0.0, "change_eV": {"r²SCAN": 0.14, "LAK": 0.13, "PBEsol": 0.13}, "parts_of_PBEsol's_change_eV": {"initial_state": 0.26, "final_state": -0.13}}], "near_atoms_angstrom": {"Si188": [-0.22, 0.2], "Si238": [0.66, -0.93], "O178": [-0.7, -1.25, 1.9], "O273": [-0.57, 1.48, -1.88], "O199": [1.6, 0.07, -1.95], "O201": [-1.72, 0.86, 1.65], "O154": [0.92, 0.77, 2.23], "O248": [1.61, 2.15, -0.38], "O173": [2.09, -2.02, -0.2], "O159": [0.19, -2.44, -2.05], "Si144": [-1.79, -0.34, 2.81], "Si245": [1.22, -3.15, -1.02], "O276": [-2.75, -1.22, -1.93], "O256": [-2.81, -2.47, 0.43], "Si213": [0.67, 0.71, 3.85], "Si244": [3.64, -1.57, -0.44], "O180": [-3.99, -0.07]}, "PBEsol's initial-state changes of the near atoms' lines, with no hole, eV": {"Si188 2p": -0.15, "Si238 2p": 0.03, "O178 1s": -0.09, "O273 1s": 0.26, "O199 1s": 0.19, "O201 1s": -0.04, "O154 1s": -0.04, "O248 1s": 0.0, "O173 1s": 0.1, "O159 1s": -0.03, "Si144 2p": -0.06, "Si245 2p": 0.02, "O276 1s": -0.07, "O256 1s": -0.04, "Si213 2p": -0.04, "Si244 2p": 0.03, "O180 1s": 0.02}}], "agreement_of_the_functionals_on_the_changes": {"margin": 0.1, "all methods": {"on_each_atom's_sign": {"agree": 3, "disagree": 0}, "on_each_pair's_order": {"agree": 3, "disagree": 0}}, "LAK against r²SCAN": {"on_each_atom's_sign": {"agree": 3, "disagree": 0}, "on_each_pair's_order": {"agree": 3, "disagree": 0}, "mean_difference": -0.0233, "mean_absolute_difference_as_percent_of_the_mean_size": 4.8, "mean_absolute_difference_in_changes_between_atoms_as_percent_of_their_mean_size": 1.9}, "PBEsol against r²SCAN": {"on_each_atom's_sign": {"agree": 3, "disagree": 0}, "on_each_pair's_order": {"agree": 3, "disagree": 0}, "mean_difference": 0.0467, "mean_absolute_difference_as_percent_of_the_mean_size": 11.0, "mean_absolute_difference_in_changes_between_atoms_as_percent_of_their_mean_size": 9.5}}, "median minutes for one hole on 32 CPUs, with each functional starting from the last one's orbitals": {"PBEsol": 11.0, "r²SCAN": 6.2, "LAK": 5.8}, "run_times": ["single points of the ground state in VASP, in PBEsol, then r²SCAN, then LAK, 2 runs (280 to 281 atoms): 1,712 to 2,411 s each on 32 vCPUs (AMD EPYC).", "single points with a core hole in VASP, in PBEsol, then r²SCAN, then LAK, 11 runs (280 to 281 atoms): 1,176 to 6,306 s each on 32 vCPUs (AMD EPYC, Intel Xeon)."]}